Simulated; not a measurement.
{"formula": "Pr4NS3Cl3", "space_group": "P6_3mc", "property": "electric field gradients and quadrupole couplings", "method": {"name": "r²SCAN", "program": "our DFT code", "known_error": "In our tests on 74 crystals, 83 quadrupole couplings of various elements lay typically 10% from the measured ones, and within 25% four times in five, though small ones can be far off."}, "notes": ["The gradients are for atoms at rest. Vzz is the tensor's principal value of largest size. A coupling is the size of eQVzz/h, for the isotope's tabulated quadrupole moment Q (Stone, IAEA, INDC(NDS)-0833, 2021). A site's number counts its element's sites in the structure's order.", "Any hyperfine field from the 4f moments of Pr is left out.", "The remaining notes are on the crystal's structure and ground state.", "Pr is calculated as trivalent, with its 4f electrons held in the core, so their moment and levels are left out. Its PAW file is pslibrary's, regenerated with an added f projector that was set by agreement with VASP.", "The gap in r²SCAN is usually too narrow, but the 4f levels that are left out, above all Pr's and Tb's, can really lie inside a wide gap, and make the real one narrower still."], "caution": "Some of these results are doubtful; see the notes after them.", "structure": {"cell": {"a": 9.407, "c": 6.938}, "sites": [["Pr", "2b", "1/3", "2/3", 0], ["Pr", "6c", 0.2014, 0.7986, 0.4639], ["N", "2b", "1/3", "2/3", 0.3438], ["S", "6c", 0.4682, 0.5318, 0.743], ["Cl", "6c", 0.1312, 0.8688, 0.0729]], "relaxed_in": "r²SCAN", "starting_structure": "a measured one from the Crystallography Open Database"}, "values": {"sites": {"Pr1": {"Vzz_1e21_V_per_m2": null}, "Pr2": {"Vzz_1e21_V_per_m2": null}, "N": {"Vzz_1e21_V_per_m2": 1.32, "asymmetry": 0.0, "isotope": "14N", "quadrupole_coupling_size_MHz": 0.651, "highest_NQR_line_MHz": 0.488}, "S": {"Vzz_1e21_V_per_m2": -1.59, "asymmetry": 0.93, "isotope": "33S", "quadrupole_coupling_size_MHz": 2.67, "highest_NQR_line_MHz": 1.51}, "Cl": {"Vzz_1e21_V_per_m2": -2.19, "asymmetry": 0.14, "Vzz_axis": "at 86° to its shortest bond (to Pr)", "isotope": "35Cl", "quadrupole_coupling_size_MHz": 4.33, "highest_NQR_line_MHz": 2.17}}}, "ground_state": {"method": "r²SCAN", "program": "our DFT code", "energy_above_hull_meV_per_atom": 0, "magnetic_order_without_4f_moments": "none"}, "notes_on_the_results": {"notes": ["In 10²¹ V/m², Vzz comes out as −26.4 (asymmetry 0.00) at Pr1 and −12.9 (asymmetry 0.00) at Pr2. That isn't given as a value, since the 4f electrons are frozen as a round shell, which leaves out their own gradient.", "Among the atoms of Cl, Vzz lies along 6 different directions.", "By Löwdin's projections, Cl's p orbital along the axis of Vzz holds 1.87 electrons, and the two across it 1.81 each on average. These counts move charge from anions to cations, so they compare only between sites with like neighbours, and to about 0.03 electron. In our tests an imbalance of under 0.2 electron followed the gradient poorly.", "Where the asymmetry is near 1, Vzz's sign and axis say little."]}, "run_times": {"this_property": ["Our DFT code, r²SCAN single point with electric field gradients (22 atoms, 96 k-points): 35 s on 4 vCPUs (AMD EPYC).", "Our DFT code, r²SCAN single point (22 atoms, 96 k-points): 61 s on 4 vCPUs (AMD EPYC).", "Together these used 6.4 vCPU-minutes."]}}